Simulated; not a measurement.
{"formula": "CuFeCr4S8", "space_group": "F-43m", "property": "piezoelectric response", "method": {"name": "r²SCAN+U (U = 1 eV on Cr and 2.5 eV on Fe), from the Berry phases and stresses of strained cells, the Born charges and the vibrations at Γ, at 0 K, with those charges from Berry phases, and with the electronic permittivity in HSE06, in its magnetic order", "program": "dft", "known_error": "In our tests of r²SCAN on three crystals like wurtzite, d₃₃ was 2 to 20% from the measured one, and a soft crystal's coefficients, or those whose electrons' and atoms' parts largely cancel, can be much further off; none of those tests was on a magnet or was in r²SCAN+U."}, "notes": ["Perturbation theory here doesn't take r²SCAN with spin, so the electronic permittivity, on which k² and g rest in part, is HSE06's. In our tests HSE06's electronic permittivity was 5% below the measured one in MnO, and 7 to 25% below PBEsol+U's in four oxides.", "The coefficients are the independent ones of one domain, in Voigt's notation, with x along a and y in the plane of a and b. e is for a held strain, and d for a free crystal.", "The remaining notes are on the crystal's structure and ground state.", "r²SCAN's large moments can open a gap in a chalcogenide or pnictide of Fe, Co or Ni that is really a metal, as FeSe is, though a real gap may also be over twice as wide.", "r²SCAN can choose the wrong magnetic order, or give one to a crystal that really has none."], "caution": "Some of these results are doubtful; see the notes after them.", "structure": {"cell": {"a": 9.907}, "sites": [["Cu", "4a", 0, 0, 0], ["Fe", "4c", 0.25, 0.25, 0.25], ["Cr", "16e", 0.6272, 0.6272, 0.6272], ["S", "16e", 0.3826, 0.3826, 0.3826], ["S", "16e", 0.8669, 0.8669, 0.8669]], "relaxed_in": "r²SCAN", "starting_structure": "a measured one from the Crystallography Open Database"}, "values": {"largest_longitudinal_e_C_per_m2": 0.03, "largest_longitudinal_d_pC_per_N": 0.3, "largest_shear_d_pC_per_N": 0.6, "size_of_hydrostatic_d_pC_per_N": 0.0, "largest_longitudinal_g_mV_m_per_N": 2.9, "largest_thickness_coupling_k2_percent": 0.0, "largest_shear_thickness_coupling_k2_percent": 0.0, "largest_clamped_film_e31f_C_per_m2": 0.03, "largest_harvesting_figure_GPa": 0.0, "e_C_per_m2": {"e14": -0.03}, "d_pC_per_N": {"d14": -0.6}, "elastic_constants_GPa": {"C11": 144, "C12": 69.2, "C44": 48.4}}, "ground_state": {"method": "r²SCAN", "program": "dft", "energy_above_hull_meV_per_atom": 0, "magnetic_order": "ferrimagnetic"}, "notes_on_the_results": {"notes": ["In r²SCAN the gap is under 0.3 eV, so the crystal was relaxed again in r²SCAN+U, with a U of 1 eV on Cr and 2.5 eV on Fe. These results are for that crystal, and the structure that is given is the one from which it began. The new cell is 1.6% larger, and its gap on the k-mesh is 0.49 eV.", "The longitudinal e is largest in size along [111], at −0.03 C/m². Of that, −0.28 comes from the electrons with the atoms held, and +0.25 from the atoms' shifts, to which the vibration at 341 cm⁻¹ (81% S and 17% Fe, by kinetic energy) gives +0.21.", "A plate's most nearly longitudinal thickness vibration has a coupling k² of under 0.1%, however the plate is cut. A shear thickness vibration's k² is under 0.1% in any cut.", "In a film that its substrate holds in the plane, the transverse coefficient e₃₁,f, which is the charge on its faces for a stretch in the plane, is up to 0.03 C/m² in size, with the film's normal along (x, y, z) = (0.49, 0.49, 0.72). The harvesting figure e₃₁,f²/ε is under 0.1 GPa.", "In size, the largest longitudinal d is 0.3 pC/N, along [111]. The largest voltage coefficient g of a plate with electrodes on its faces, which is d over the free crystal's permittivity, both along its normal, is 2.9 mV m/N, along [111]. The largest shear coefficient of any cut is 0.6 pC/N in size, with the field along [001], and the shear in the plane normal to the field. The crystal isn't polar, so an equal pressure on all sides gives no polarisation.", "No total e here reaches 0.1 C/m², and two programs' values can differ by 0.02 C/m², so e and the figures that follow from it are rough.", "For comparison, the crystal was relaxed again and calculated wholly in PBEsol, with a U of 2.8 eV on Cr and 3.5 eV on Fe. Against the new cell's, its volume there is 2.7% smaller. That gives a largest longitudinal e of 0.02 C/m² and d of 0.2 pC/N. That relaxation, and any run in PBEsol with phonons or Berry phases, count in this record's times, but not in its values."]}, "run_times": {"this_property": ["r²SCAN+U single point, 9 runs (14 atoms, spin-polarised): from 10 s (3×3×3 k-mesh, light settings) to 47 s (4×4×4 k-mesh) on 4 vCPUs (AMD EPYC), summing to 4.4 min.", "r²SCAN+U search for the lowest filling of the orbitals, 2 runs (14 atoms, 2×2×2 k-mesh, spin-polarised, light settings): 8 to 11 s each on 4 vCPUs (AMD EPYC).", "r²SCAN+U relaxation (14 atoms, 4×4×4 k-mesh, spin-polarised, 5 steps): 33 s on 4 vCPUs (AMD EPYC).", "r²SCAN+U single point with band energies (14 atoms, 6×6×6 k-mesh, bands at 30 k-points, spin-polarised): 15 s on 16 vCPUs (AMD EPYC).", "r²SCAN+U single point with band energies (14 atoms, 6×6×6 k-mesh, bands at 5 k-points, spin-polarised): 28 s on 4 vCPUs (AMD EPYC).", "r²SCAN+U finite-difference Γ-point phonons with their ground state (14 atoms, 6×6×6 k-mesh, spin-polarised): 3.9 min on 16 vCPUs (AMD EPYC).", "r²SCAN+U single point with Berry-phase polarisation, 12 runs (14 atoms, spin-polarised): from 48 s to 2.2 min (both of those: 6×6×6 k-mesh) on 16 vCPUs (AMD EPYC), summing to 19 min.", "HSE06 single point (14 atoms, 3×3×3 k-mesh, spin-polarised): 45 s on 16 vCPUs (AMD EPYC).", "HSE06 DFPT permittivity and Born charges with their ground state (14 atoms, 3×3×3 k-mesh, 6×6×6 k-mesh for the field's response in a reduced basis, 2×2×2 k-mesh for the exact exchange in that response, spin-polarised): 11 min on 32 vCPUs (Intel Xeon).", "PBEsol+U single point, 15 runs (14 atoms, spin-polarised): from 4 s (3×3×3 k-mesh, light settings) to 34 s (4×4×4 k-mesh) on 4 vCPUs (AMD EPYC), summing to 4.1 min.", "PBEsol+U search for the lowest filling of the orbitals, 2 runs (14 atoms, spin-polarised, light settings): 5 s (16 k-points) and 6 s (2×2×2 k-mesh) on 4 vCPUs (AMD EPYC).", "PBEsol+U relaxation (14 atoms, 4×4×4 k-mesh, spin-polarised, 5 steps): 17 s on 4 vCPUs (AMD EPYC).", "PBEsol+U single point with band energies, 2 runs (14 atoms, 6×6×6 k-mesh, spin-polarised): 11 s (bands at 5 k-points) and 18 s (bands at 30 k-points) on 4 vCPUs (AMD EPYC).", "PBEsol+U DFPT Γ-point phonons, permittivity and Born charges with their ground state (14 atoms, 6×6×6 k-mesh, 10×10×10 k-mesh for the field's response in a reduced basis, spin-polarised): 9.8 min on 16 vCPUs (AMD EPYC).", "PBEsol+U single point with Berry-phase polarisation, 3 runs (14 atoms, 7×7×7 k-mesh, spin-polarised): 39 s to 2.3 min each on 16 vCPUs (AMD EPYC), summing to 5.3 min.", "Together these used 17 vCPU-hours."]}}